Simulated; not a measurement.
{"formula": "La2Co4GeSi3", "space_group": "P4mm", "property": "orbital make-up of the electronic states", "method": {"name": "r²SCAN, with Löwdin's projections of the states", "program": "our DFT code", "known_error": "In our tests on 61 crystals, our DFT code and VASP agreed within 0.05 eV on a centre and 1 point on a share nine times in ten, but another choice of orbitals often changes a share by 10 to 60% of itself, and typically moves a centre by 0.1 eV, or by 0.3 for an early metal's d and 0.7 for a metal's p."}, "notes": ["Our DFT code projects the states on free atoms' orbitals, made orthogonal by Löwdin's method, and our own script averages over energy, so counts and shares are approximate.", "A shell's centre is the mean energy of the middle 80% of its filled states, over all its element's atoms, and its marks are the means around their 10% and 90% points. Its count includes its share of the bonds, so a formally empty shell has one too.", "Energies are from the Fermi level, and states are counted down to −12 eV, or −17 for La 5d, Ge 4s, Ge 4p and Si 3p. A shell may have gaps between its marks, so its centre is a mean and needn't be a level. Weight in a distant band can pull a mark far out, and the centre too.", "Densities of states are of both spins, and are converged to about 5%, except beside narrow peaks and in dips. Those at the Fermi level are averaged over about 0.1 eV, so beside a steep edge they take in its tail.", "The rest of the states lies in shells that aren't named, such as most elements' outer s, or in no orbital, as between the atoms. Most metals' empty p shells aren't projected on, so their neighbours' counts and shares take in part of that weight.", "The d shell of La is wide enough to take in part of the neighbours' states, so its weight in the filled states and at the Fermi level can be too high.", "The f shell of La is empty in the free atom, so its count is mixed in from other states, and its weight in the filled states and at the Fermi level depends much on the projection.", "The remaining notes are on the crystal's structure and ground state.", "r²SCAN puts the magnetic metals Cr, Fe and Co too low in energy beside many of their compounds, so one that has been made can seem unstable, most of all where that element is among its competing phases.", "r²SCAN can give a metal moments that are too large, or that the real one lacks, and can choose the wrong order."], "caution": "The crystal's structure or ground state is in some doubt; see the notes after the results.", "values": {"filled_shells": {"La 5d": {"electrons_per_atom": 2.3, "centre_eV": -2.86, "lower_mark_eV": -8.3, "upper_mark_eV": -0.4}, "La 4f": {"electrons_per_atom": 0.2, "centre_eV": -1.96, "lower_mark_eV": -5.4, "upper_mark_eV": -0.3}, "Co 3d": {"electrons_per_atom": 7.9, "centre_eV": -2.03, "lower_mark_eV": -3.7, "upper_mark_eV": -0.8}, "Ge 4s": {"electrons_per_atom": 1.4, "centre_eV": -9.1, "lower_mark_eV": -10.2, "upper_mark_eV": -5.4}, "Ge 4p": {"electrons_per_atom": 3.0, "centre_eV": -3.22, "lower_mark_eV": -6.2, "upper_mark_eV": -1.2}, "Si 3p": {"electrons_per_atom": 3.0, "centre_eV": -3.3, "lower_mark_eV": -6.3, "upper_mark_eV": -1.2}}, "states_at_the_fermi_level_per_eV_per_atom": 0.59, "mean_states_per_eV_per_atom_in_ranges_from_the_fermi_level": {"−1.5 to 0 eV": 0.99, "−0.3 to 0 eV": 0.62, "0 to 0.3 eV": 0.54, "0 to 1.5 eV": 0.57}, "shares_at_the_fermi_level_percent": {"Co 3d": 45, "La 5d": 25, "Si 3p": 14, "Ge 4p": 5, "La 4f": 3, "the rest": 9}, "states_at_the_fermi_level_per_eV_per_atom_of_its_element": {"La 5d": 0.73, "La 4f": 0.076, "Co 3d": 0.66, "Ge 4s": 0.027, "Ge 4p": 0.29, "Si 3p": 0.28}}, "structure": {"cell": {"a": 4.041, "c": 10.096}, "sites": [["La", "1a", 0, 0, 0], ["La", "1b", 0.5, 0.5, 0.4965], ["Co", "2c", 0.5, 0, 0.2481], ["Co", "2c", 0.5, 0, 0.7543], ["Ge", "1a", 0, 0, 0.6359], ["Si", "1a", 0, 0, 0.3529], ["Si", "1b", 0.5, 0.5, 0.1406], ["Si", "1b", 0.5, 0.5, 0.8595]], "relaxed_in": "r²SCAN", "starting_structure": "a guess, made by putting other elements into another crystal's structure, and relaxing or resizing it with learned potentials"}, "ground_state": {"method": "r²SCAN", "program": "our DFT code", "energy_above_hull_meV_per_atom": 2, "magnetic_order": "antiferromagnetic"}, "notes_on_the_results": {"notes": ["Within 1.5 eV of the Fermi level the density of states, per eV and atom and averaged over about 0.1 eV, is highest (2.02) at the lower end of that range. Within 1.5 eV of the Fermi level it is lowest (0.28) at the upper end of that range.", "The remaining notes are on the crystal's structure and ground state.", "In its magnetic order, a distortion strains the crystal by up to 1.2%, which is averaged out in the structure that is given."]}, "run_times": {"this_property": ["Our DFT code, r²SCAN single point with density of states (20 atoms, 168 k-points, 1,008-point k-mesh for the density of states, spin-polarised): 6.2 min on 16 vCPUs (AMD EPYC)."]}}